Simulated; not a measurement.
{"formula": "Sc2TaIr5B2", "space_group": "P4/mbm", "property": "Bader charges", "method": {"name": "r²SCAN, with Bader's analysis of the density", "program": "our DFT code", "known_error": "In our tests on over 100 crystals, our DFT code's and VASP's mean charges of an element differed by 0.01 e in the median, and by about 0.3 e at most, in perchlorates, where our DFT code's match a calculation with all the electrons."}, "notes": ["Sites are numbered by element in the order of the structure's list, and are given only where an element's atoms differ by 0.05 e or more.", "A Bader charge is not an oxidation state: in a salt it's usually smaller, and in an alloy it also counts how the atoms share the space.", "Our own script averages the atoms' charges, and gives any maximum of the density on a bond between two like atoms of a non-metal or metalloid to those atoms.", "Electrons between the atoms, as in an electride, count as an atom's unless the density has a maximum there.", "The values leave out spin–orbit coupling."], "values": {"mean_charges_e": {"Sc": 1.72, "Ta": 1.61, "Ir": -1.01, "B": -0.01}, "charges_of_unlike_sites_e": {"Ir1": -0.75, "Ir2": -1.07}, "mean_basin_volumes_Å3": {"Sc": 9.5, "Ta": 12.2, "Ir": 18.9, "B": 7.2}}, "structure": {"cell": {"a": 9.273, "c": 3.252}, "sites": [["Sc", "4g", 0.1756, 0.6756, 0], ["Ta", "2a", 0, 0, 0], ["Ir", "2c", 0, 0.5, 0.5], ["Ir", "8j", 0.0717, 0.2185, 0.5], ["B", "4g", 0.3812, 0.8812, 0]], "relaxed_in": "r²SCAN", "starting_structure": "a calculated one from the Alexandria database"}, "ground_state": {"method": "r²SCAN", "program": "our DFT code", "energy_above_hull_meV_per_atom": 24, "magnetic_order": "none"}, "run_times": {"this_property": ["Our DFT code, r²SCAN single point with Bader charges (20 atoms, 324 k-points): 22 s on 16 vCPUs (Intel Xeon)."]}}